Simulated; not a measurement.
{"fragment": "H", "formula": "H", "face": "Ru(10-11)", "about": "Part of a network of reactions for the thermal atomic layer deposition of Ru on itself. The slab was cut from the crystal at rev-vdW-DF2's lattice (a = 2.711, c = 4.276 Å), and is 6.5 Å thick, with its lowest 50% of atoms held. In rev-vdW-DF2 its surface energy is 10% above that of the lowest face that was tried, (0001). In rev-vdW-DF2's tests of this slab with Cl, CO and an adatom, a finer k-mesh than the energies' moved an energy of adsorption by up to 0.02 eV (1.0%), a wider cell (where the site was the same) by 0.008 eV (0.4%), and more held layers by 0.09 eV (4.8%), where the percentages are of those energies' mean size.", "method": "Plane-wave PAW DFT. rev-vdW-DF2 made the structures and vibrations, from starts that learned potentials proposed, and r²SCAN+rVV10, optB88-vdW and RPBE are single points on those structures. optB88-vdW is close kin to rev-vdW-DF2, so their agreement shows little, and RPBE has no dispersion, so it binds large fragments too weakly. A star marks what is adsorbed. Each fragment is alone in its cell on a clean face, where a film that grows is crowded and rough. Energies are electronic, with no zero-point energy unless they say so. The slab is Ru56, with its lowest 28 atoms held, in a cell of 0.93 nm² by 20 Å, with a dipole correction. Its k-mesh is 2×2 shifted for structures and 3×3 for energies, which are extrapolated from a Gaussian smearing of 0.2 eV. Each energy had a search for lower electronic states. rev-vdW-DF2's also tested for a magnet, and the other methods have spin only where it found one. Free molecules and solids were relaxed in rev-vdW-DF2 too, in cells and meshes of their own, and each method has one cutoff for them and the slab. Atoms count as bonded within 1.22 times the sum of their covalent radii plus 0.1 Å, and hollows of different stacking aren't told apart. Wavenumbers are with the slab held still, so by the reduced mass the stretch of a bond to one of its atoms is too low, by up to about half where that atom is much the lighter.", "search": "The learned potential PET-MAD relaxed 32 starts, which were made by docking it at random sites. Another learned potential relaxed 48 more starts. DFT relaxed 5 of the proposed structures.", "known_errors": ["Against 9 binding energies of H, O and small molecules on Ru, Rh and Ir, derived from measurements, the mean absolute error was 0.33 eV (29% of the mean size) in rev-vdW-DF2, 0.49 (43%) in r²SCAN+rVV10, 0.33 (29%) in optB88-vdW and 0.29 (25%) in RPBE. In rev-vdW-DF2, all of them were too strong. RPBE's error is mostly that of NH₃ and two alkanes, which it binds too weakly or not at all. In rev-vdW-DF2, 7 differences between them of over 0.2 eV (0.61 on average) were 25% off, and 100% had the right sign. So rev-vdW-DF2 missed our pass mark (0.2 eV and 25%, with differences under 50% off and 85% right in sign). Trends between faces are barely tested. No measured case had a halogen, a precursor or a large ligand, or was on Mo or a compound.", "A random 75 early fragments were searched again, about three times as hard and from another seed. In rev-vdW-DF2 that found a state over 0.1 eV lower (3% of a mean formation energy) in 6 of them, by at most 0.8 eV. The larger ones among them had had about 50 to 65 starts on PET-MAD, where later ones have 112."], "formation_energy_eV": {"reaction": "0.5 H2(g) → H*", "rev-vdW-DF2": -0.67, "r²SCAN+rVV10": -0.8, "optB88-vdW": -0.61, "RPBE": -0.53, "range": "0.27 eV, 41% of their mean size (0.19 eV without RPBE)", "signs": "agree"}, "in_rev-vdW-DF2": {"bonded": "H to 3 Ru", "bonds_to_the_slab_Å": {"H1–Ru(s)": [1.86, 1.92, 1.92]}, "bader_charge_e": -0.26, "work_function_eV": {"clean": 5.2, "with_it": 5.21}, "d_band_centre_of_the_bonded_atoms_when_clean_eV": -1.38, "largest_move_of_a_slab_atom_Å": 0.04, "wavenumbers_cm-1": "741 765 1157", "poses_and_their_eV_above_it_on_the_structures_mesh": [["H to 3 Ru", 0.0], ["H to 3 Ru", 0.02], ["no bond to the slab", 0.07], ["H to 2 Ru", 0.1]], "structure_Å": "H1 0.00 0.00 1.00; Ru(s) -1.36 0.01 -0.27; Ru(s) 0.89 1.40 0.01; Ru(s) 0.89 -1.38 0.01"}, "run_times": ["a search for a fragment's poses with the learned potential PET-MAD (57 atoms): 49 s on 16 vCPUs (Intel Xeon).", "relaxations with a learned potential, and not DFT (57 atoms): 2 s on one shared H100.", "rev-vdW-DF2 relaxation of a slab, 6 runs (56 to 57 atoms): 27 to 71 s each on 16 vCPUs (AMD EPYC, Intel Xeon).", "rev-vdW-DF2 single point on a slab, with a search for lower electronic states, 3 runs (56 to 57 atoms): 19 to 239 s each on 16 vCPUs (AMD EPYC, Intel Xeon).", "r²SCAN+rVV10 single point on a slab, with a search for lower electronic states, 2 runs (56 to 57 atoms): 115 to 122 s each on 16 vCPUs (AMD EPYC).", "optB88-vdW single point on a slab, with a search for lower electronic states, 2 runs (56 to 57 atoms): 26 to 58 s each on 16 vCPUs (AMD EPYC, Intel Xeon).", "RPBE single point on a slab, with a search for lower electronic states, 2 runs (56 to 57 atoms): 19 to 77 s each on 16 vCPUs (AMD EPYC, Intel Xeon).", "rev-vdW-DF2 force constants of an adsorbate by finite differences in the DFT code (57 atoms): 74 s on 16 vCPUs (Intel Xeon)."]}